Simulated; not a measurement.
{"formula": "FeF2", "space_group": "Pbcn", "property": "phonon spectrum", "method": {"name": "harmonic phonons by finite displacements in r²SCAN+U", "program": "Our DFT code for the forces and phonopy 4.13 for the interpolation, with our own scripts for the force constants and sums", "known_error": "In our tests of r²SCAN, 11 of 136 crystals with a measured structure had an imaginary mode, and in 7 crystals whose lowest mode was at 20i to 73i cm⁻¹, VASP's lay within 9 cm⁻¹ of it."}, "notes": ["The force constants are from frozen waves at 8 distinct wavevectors, on a superlattice that is at least 9 Å across.", "The LO–TO splitting is from Born charges and ε∞ found by perturbation theory in our DFT code with PBEsol+U, on the crystal as relaxed in PBEsol+U, with a U of 3.5 eV on Fe, so the longitudinal modes and the highest frequency are less sure than the rest.", "The optical frequencies at Γ are without the shift of the longitudinal modes.", "The zone's boundary is listed only where a wave doubles the cell.", "The dispersion's lines are in the reciprocal axes of the conventional cell, and run from Γ up to the wave that doubles the primitive cell. A point with * is interpolated, which is least sure for the lowest branches, and can make a real mode imaginary. At ζ = 0 the longitudinal modes have their shift for that direction. On a superlattice under 10 Å across, a low mode with * can be off by half or more, as one was in our test of HfVGe.", "A negative frequency is an imaginary one.", "Wavevectors q are in the reciprocal axes of the conventional cell.", "The remaining notes are on the crystal's structure and ground state.", "In our tests on five chlorides and bromides, the gap in r²SCAN with a U was up to 1.5 eV too narrow. We have tested no fluoride, whose gap may be several eV too narrow.", "r²SCAN+U can choose the wrong magnetic order, or give one to a crystal that really has none."], "caution": "Some of these results are doubtful; see the notes after them.", "structure": {"cell": {"a": 4.819, "b": 5.621, "c": 5.411}, "sites": [["Fe", "4c", 0, 0.1556, 0.25], ["F", "8d", 0.2281, 0.1189, 0.5836]], "relaxed_in": "r²SCAN+U (U = 2.5 eV on Fe)", "starting_structure": "a calculated one from the Alexandria database"}, "values": {"has_imaginary_modes": true, "most_imaginary_frequency_cm-1": -318, "most_imaginary_at": "Γ", "highest_frequency_cm-1": 515, "optical_frequencies_at_gamma_cm-1": [-318, -236, 98, 116, 125, 130, 154, 155, 167, 169, 178, 180, 189, 199, 213, 214, 255, 256, 278, 280, 284, 297, 306, 312, 332, 343, 362, 394, 398, 418, 430, 431, 499], "highest_longitudinal_frequency_at_gamma_cm-1": 515, "frequencies_at_zone_boundary_cm-1": {"q = (0, 0, 1/2)": [-260, -260, 88, 88, 88, 88, 114, 114, 124, 124, 164, 164, 180, 180, 194, 194, 218, 218, 232, 232, 235, 235, 281, 281, 306, 306, 334, 334, 380, 380, 405, 405, 456, 456, 472, 472], "q = (0, 1/2, 0)": [-65, -65, 68, 68, 114, 114, 148, 148, 150, 150, 182, 182, 182, 182, 197, 197, 226, 226, 242, 242, 244, 244, 271, 271, 274, 274, 348, 348, 353, 353, 357, 357, 434, 434, 501, 501], "q = (1/2, 0, 0)": [-19, -19, 56, 56, 98, 98, 105, 105, 134, 134, 157, 157, 179, 179, 189, 189, 213, 213, 231, 231, 250, 250, 266, 266, 283, 283, 340, 340, 359, 359, 359, 359, 449, 449, 508, 508], "q = (1/2, 0, 1/2)": [43, 43, 43, 43, 112, 112, 112, 112, 115, 115, 115, 115, 182, 182, 182, 182, 230, 230, 230, 230, 271, 271, 271, 271, 327, 327, 327, 327, 341, 341, 341, 341, 472, 472, 472, 472], "q = (1/2, 1/2, 0)": [71, 71, 81, 81, 96, 96, 138, 138, 142, 142, 171, 171, 183, 183, 188, 188, 212, 212, 229, 229, 269, 269, 286, 286, 307, 307, 326, 326, 370, 370, 415, 415, 428, 428, 469, 469], "q = (1/2, 1/2, 1/2)": [88, 88, 88, 88, 111, 111, 111, 111, 146, 146, 146, 146, 182, 182, 182, 182, 218, 218, 218, 218, 289, 289, 289, 289, 326, 326, 326, 326, 378, 378, 378, 378, 447, 447, 447, 447], "q = (0, 1/2, 1/2)": [101, 101, 101, 101, 115, 115, 115, 115, 181, 181, 181, 181, 195, 195, 195, 195, 209, 209, 209, 209, 260, 260, 260, 260, 336, 336, 336, 336, 345, 345, 345, 345, 466, 466, 466, 466]}, "dispersion_cm-1": {"(ζ, 0, 0)": {"ζ = 0": [-318, -236, 0, 0, 0, 98, 116, 125, 130, 155, 155, 167, 169, 180, 189, 199, 202, 213, 214, 255, 256, 280, 284, 297, 306, 306, 312, 332, 343, 362, 398, 418, 430, 431, 499, 515], "ζ = 1/4*": [-241, -181, 52, 57, 83, 100, 112, 112, 131, 144, 155, 157, 174, 179, 198, 201, 209, 215, 218, 242, 250, 259, 287, 287, 292, 294, 324, 337, 343, 359, 379, 392, 433, 457, 502, 514], "ζ = 1/2": [-19, -19, 56, 56, 98, 98, 105, 105, 134, 134, 157, 157, 179, 179, 189, 189, 213, 213, 231, 231, 250, 250, 266, 266, 283, 283, 340, 340, 359, 359, 359, 359, 449, 449, 508, 508]}, "(0, ζ, 0)": {"ζ = 0": [-318, -236, 0, 0, 0, 98, 116, 125, 130, 154, 155, 167, 169, 178, 189, 199, 213, 214, 219, 255, 256, 278, 280, 284, 297, 306, 312, 332, 362, 394, 394, 398, 430, 431, 499, 503], "ζ = 1/4*": [-234, -150, 34, 49, 83, 97, 111, 119, 132, 151, 160, 175, 175, 192, 194, 195, 216, 219, 224, 238, 261, 267, 269, 276, 289, 296, 317, 338, 354, 373, 382, 413, 419, 434, 499, 503], "ζ = 1/2": [-65, -65, 68, 68, 114, 114, 148, 148, 150, 150, 182, 182, 182, 182, 197, 197, 226, 226, 242, 242, 244, 244, 271, 271, 274, 274, 348, 348, 353, 353, 357, 357, 434, 434, 501, 501]}, "(0, 0, ζ)": {"ζ = 0": [-308, -236, 0, 0, 0, 98, 116, 130, 130, 154, 155, 167, 169, 178, 180, 189, 199, 213, 214, 255, 256, 278, 281, 284, 297, 306, 332, 343, 362, 394, 398, 418, 430, 431, 469, 499], "ζ = 1/4*": [-292, -240, 45, 49, 88, 105, 111, 116, 139, 139, 141, 163, 167, 175, 185, 186, 205, 223, 232, 252, 257, 260, 274, 279, 286, 317, 333, 336, 368, 392, 397, 415, 434, 450, 466, 492], "ζ = 1/2": [-260, -260, 88, 88, 88, 88, 114, 114, 124, 124, 164, 164, 180, 180, 194, 194, 218, 218, 232, 232, 235, 235, 281, 281, 306, 306, 334, 334, 380, 380, 405, 405, 456, 456, 472, 472]}}, "density_of_states": {"bin_width_cm-1": 40, "percent_of_modes": [1, 4, 12, 11, 13, 11, 11, 7, 10, 6, 3, 6, 3], "percent_imaginary": 3.4}, "mean_frequency_cm-1": null, "zero_point_energy_meV_per_atom": null, "vibrational_entropy_J_per_K_mol_atoms": null, "isochoric_heat_capacity_J_per_K_mol_atoms": null}, "measured": ["Measured on FeF2 (P42/mnm): highest zone-centre phonon 496 cm⁻¹ (polarized Raman scattering at room temperature).", "Measured on FeF2 (P42/mnm): highest zone-centre phonon 494 cm⁻¹ (Raman)."], "ground_state": {"method": "r²SCAN+U", "program": "our DFT code", "energy_above_hull_meV_per_atom": 24, "magnetic_order": "antiferromagnetic"}, "notes_on_the_results": {"notes": ["There are imaginary modes at 4 of the 8 wavevectors that were calculated. The lowest calculated mode is 318i cm⁻¹ at Γ. It has 98% of its kinetic energy on F. F moves furthest. So the crystal, as calculated, would distort at 0 K.", "The sums over the modes don't count as values, since they need every mode to be real. With every imaginary mode, which is 3.4% of all, taken as a real one of the same size, the sums over the zone give a mean frequency of 243 cm⁻¹, a zero-point energy of 45.2 meV per atom, and at 298 K an entropy of 26.2 and a heat capacity of 21.9 J/(K·mol of atoms).", "In a magnet with a gap, an imaginary mode of over half the spectrum's highest frequency may mean that the electrons' calculated state is itself unstable, or nearly so, to another order of charges or orbitals. Its size may then be far off, and it needn't show that the real crystal distorts.", "The forces are those of its calculated antiferromagnetic order at 0 K.", "The remaining notes are on the crystal's structure and ground state.", "The crystal lies 24 meV per atom above another structure of this formula, a measured one (COD 9007536) in space group P4_2/mnm."]}, "run_times": {"this_property": ["Our DFT code, r²SCAN+U single point (12 atoms, 128 k-points, spin-polarised): 52 s on 4 vCPUs (Intel Xeon).", "Our DFT code, r²SCAN+U single point, 45 runs (spin-polarised): from 23 s (12 atoms, 128 k-points) to 4.1 min (24 atoms, 64 k-points) on 16 vCPUs, summing to 63 min.", "Our DFT code, PBEsol+U single point, 5 runs (12 atoms, spin-polarised): from 8 s (36 k-points, light settings) to 29 s (250 k-points) on 4 vCPUs (Intel Xeon), summing to 66 s.", "Our DFT code, PBEsol+U search for the lowest filling of the orbitals, 2 runs (12 atoms, 3×3×3 k-mesh, spin-polarised, light settings): 8 to 30 s each on 4 vCPUs (Intel Xeon).", "Our DFT code, PBEsol+U relaxation (12 atoms, 72 k-points, spin-polarised, 4 steps): 5 s on 16 vCPUs (AMD EPYC).", "Our DFT code, PBEsol+U single point with band energies (12 atoms, 250 k-points, bands at 138 k-points, spin-polarised): 12 s on 16 vCPUs (Intel Xeon).", "Our DFT code, PBEsol+U single point with band energies (12 atoms, 250 k-points, bands at 5 k-points, spin-polarised): 51 s on 4 vCPUs (Intel Xeon).", "Our DFT code, PBEsol+U DFPT permittivity and Born charges with their ground state (12 atoms, 120 k-points, 288-point k-mesh for the field's response in a reduced basis, 8×8×8 k-mesh for the sum of the electric susceptibility, spin-polarised): 3.8 min on 16 vCPUs (Intel Xeon).", "phonopy, phonon spectrum and thermal properties from given force constants (12 atoms): 2 s on 4 vCPUs (AMD EPYC).", "phonopy, phonon density of states from given force constants (12 atoms): 1 s on 4 vCPUs (AMD EPYC).", "phonopy, phonon dispersion from given force constants (12 atoms): 1 s on 4 vCPUs (AMD EPYC).", "Together these used 18 vCPU-hours."]}}